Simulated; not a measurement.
{"formula": "FeTiF6", "space_group": "P-1", "property": "magnetic ground state among collinear orders", "method": {"name": "r²SCAN+U (U = 2.5 eV on Fe and 1.4 eV on Ti)", "program": "dft", "known_error": "On oxides and halides with a U in our tests, it told rightly whether a magnet has a net moment or is an antiferromagnet in 158 of 184, missed measured ordered moments by 0.3 μB on average, and gave an order to 10 of 11 that really have none. Its competing phases and elements may have used any of our builds. Put on one zero, their energies agreed within 0.13 meV per atom in nine of ten, but about one magnetic run in fifty ended in another state."}, "notes": ["The moments are spins alone, and a site's is that within a sphere whose radius is about 0.4 of its atom's shortest bond.", "In our tests on five chlorides and bromides, the gap in r²SCAN with a U was up to 1.5 eV too narrow. We have tested no fluoride, whose gap may be several eV too narrow.", "With a U, an order of the d orbitals can distort a crystal far more than it really does."], "caution": "Some of these results are doubtful; see the notes after them.", "values": {"magnetic_order": "antiferromagnetic", "kind_of_order_is_decided_in_this_method": true, "net_moment_μB_per_formula_unit": 0.0, "site_moments_μB": {"Fe": [3.48, -3.48]}, "list_of_orders": [{"order": "the ground state's order (spins opposed in half of the Fe–Fe pairs at 5.19 Å, all at 5.23 Å and 1/3 at 5.49 Å)", "energy_meV_per_magnetic_atom": -1.5}, {"order": "spins opposed in all of the Fe–Fe pairs at 5.19 Å, none at 5.23 Å and 1/3 at 5.49 Å", "energy_meV_per_magnetic_atom": -1.4}, {"order": "spins opposed in none of the Fe–Fe pairs at 5.19 Å, none at 5.23 Å and all at 5.49 Å", "energy_meV_per_magnetic_atom": -1.4}, {"order": "spins opposed in all of the Fe–Fe pairs at 5.19 Å, none at 5.23 Å and 2/3 at 5.49 Å", "energy_meV_per_magnetic_atom": -0.4}, {"order": "parallel spins", "energy_meV_per_magnetic_atom": 0}]}, "structure": {"cell": {"a": 5.184, "b": 5.19, "c": 5.481, "alpha": 90.61, "beta": 118.04, "gamma": 119.42}, "sites": [["Fe", "1a", 0, 0, 0], ["Ti", "1g", 0, 0.5, 0.5], ["F", "2i", 0.1026, 0.8451, 0.7399], ["F", "2i", 0.1082, 0.7375, 0.267], ["F", "2i", 0.471, 0.6285, 0.7366]], "relaxed_in": "r²SCAN+U (U = 2.5 eV on Fe and 1.4 eV on Ti)", "starting_structure": "a calculated one from the Open Quantum Materials Database"}, "ground_state": {"method": "r²SCAN+U", "program": "dft", "energy_above_hull_meV_per_atom": 0}, "notes_on_the_results": {"notes": ["By their coarse meshes of k-points, the list's energies can be several meV off.", "The crystal's relaxation began in space group R-3 with 8 atoms in the primitive cell, and didn't keep that symmetry.", "Spins are opposed in half of the Fe–Fe pairs at 5.19 Å and in all at 5.23 Å. The spins form alternating (010) layers, 4.3 Å apart.", "This is the lowest state found from 13 collinear starts. The list's distances and energies, per Fe, are from rougher runs with fewer k-points, on the structure relaxed from parallel spins. With the full k-points, and relaxed only where that promised a gain, this state lies 1.5 meV per Fe below parallel spins. Relaxing this order promised next to no gain, so its structure is the one to which the parallel start relaxed. The list leaves out further states, from −0.4 up.", "The electrons with a U may settle in several states, and this is the lowest that a search found in this cell. The orbitals with a U have less symmetry than the starting structure, and the atoms were free to follow. A run that starts from free atoms' orbitals, with high parallel spins, ends instead in another insulating state. That lies 4 meV per atom above the lowest state that a search of the orbitals finds, with both on a starting guess that a learned potential had relaxed and DFT hadn't."]}}